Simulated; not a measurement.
{"formula": "Nd2NiO4", "space_group": "Cmce", "property": "infrared spectrum", "method": {"name": "r²SCAN+U (U = 2.4 eV on Ni), from the harmonic vibrations at Γ and the Born charges, with those charges from Berry phases, and with the electronic permittivity in HSE06", "program": "our DFT code", "known_error": "In our tests of r²SCAN on 200 measured infrared and Raman lines of 41 crystals, half of the frequencies were within 1.6% and nine in ten within 7%, soft ones worst, but no intensity was compared with a measurement; none of those tests used our PAW files with 4f in the core or was on a magnet."}, "notes": ["By symmetry, the optical modes are 5Ag + 4B1g + 3B2g + 6B3g, seen in Raman spectra alone; 7B1u + 6B2u + 4B3u, seen in infrared spectra alone; and 4Au, seen in neither.", "Only a few kinds of bond are examined in naming a mode's motion, so it may also stretch others.", "The lines are at their harmonic, transverse frequencies. Stability away from Γ wasn't calculated. Intensities are areas, averaged over directions and for a mole of the formula as it's written. A relative one has the largest as 100, and is null where symmetry forbids the line. Brackets give the direction of the field that is absorbed. Only the main shares of the kinetic energy are given.", "The remaining notes are on the crystal's structure and ground state.", "Nd is calculated as trivalent, with its 4f electrons held in the core, so their moment and levels are left out. Its PAW file is pslibrary's, regenerated with an added f projector that was set by agreement with VASP.", "In our tests on oxides of divalent Mn or Ni, the gap in r²SCAN with a U was mostly too narrow, by up to 1.8 eV.", "r²SCAN+U can choose the wrong magnetic order, or give one to a crystal that really has none."], "caution": "Some of these results are doubtful; see the notes after them.", "values": {"infrared_active_lines": 17, "strongest_line_cm-1": 269, "its_intensity_km_per_mol": 1620, "total_intensity_km_per_mol": 5373, "highest_polar_longitudinal_frequency_cm-1": 706, "lines": [{"frequency_cm-1": 50, "symmetry": "B1g", "relative_intensity": null, "raman_active": true, "kinetic_energy": "Nd 80%, O 20%"}, {"frequency_cm-1": 72, "symmetry": "B2g", "relative_intensity": null, "raman_active": true, "kinetic_energy": "Nd 78%, O 22%"}, {"frequency_cm-1": 74, "symmetry": "B3u (∥ a)", "relative_intensity": 39, "raman_active": false, "kinetic_energy": "O 78%, Nd 17%"}, {"frequency_cm-1": 93, "symmetry": "Au", "relative_intensity": null, "raman_active": false, "kinetic_energy": "Nd 79%, O 20%"}, {"frequency_cm-1": 112, "symmetry": "B1u (∥ c)", "relative_intensity": 0, "raman_active": false, "kinetic_energy": "Nd 89%"}, {"frequency_cm-1": 116, "symmetry": "B3g", "relative_intensity": null, "raman_active": true, "kinetic_energy": "Nd 99%"}, {"frequency_cm-1": 128, "symmetry": "Ag", "relative_intensity": null, "raman_active": true, "kinetic_energy": "Nd 96%"}, {"frequency_cm-1": 151, "symmetry": "B2u (∥ b)", "relative_intensity": 0, "raman_active": false, "kinetic_energy": "Ni 55%, Nd 44%"}, {"frequency_cm-1": 168, "symmetry": "B3g", "relative_intensity": null, "raman_active": true, "kinetic_energy": "Nd 96%"}, {"frequency_cm-1": 170, "symmetry": "B1u (∥ c)", "relative_intensity": 7, "raman_active": false, "kinetic_energy": "Ni 86%"}, {"frequency_cm-1": 170, "symmetry": "B2u (∥ b)", "relative_intensity": 2, "raman_active": false, "kinetic_energy": "Nd 68%, Ni 28%"}, {"frequency_cm-1": 176, "symmetry": "Au", "relative_intensity": null, "raman_active": false, "kinetic_energy": "O 77%"}, {"frequency_cm-1": 182, "symmetry": "B1g", "relative_intensity": null, "raman_active": true, "kinetic_energy": "O 87%"}, {"frequency_cm-1": 187, "symmetry": "B1u (∥ c)", "relative_intensity": 14, "raman_active": false, "kinetic_energy": "Ni 58%, Nd 27%"}, {"frequency_cm-1": 201, "symmetry": "Ag", "relative_intensity": null, "raman_active": true, "kinetic_energy": "Nd 55%, O 45%"}, {"frequency_cm-1": 216, "symmetry": "B3u (∥ a)", "relative_intensity": 0, "raman_active": false, "kinetic_energy": "Ni 53%, O 35%"}, {"frequency_cm-1": 222, "symmetry": "B1g", "relative_intensity": null, "raman_active": true, "kinetic_energy": "O 93%"}, {"frequency_cm-1": 230, "symmetry": "B2g", "relative_intensity": null, "raman_active": true, "kinetic_energy": "O 82%, Nd 18%"}, {"frequency_cm-1": 263, "symmetry": "Ag", "relative_intensity": null, "raman_active": true, "kinetic_energy": "O 56%, Nd 44%"}, {"frequency_cm-1": 269, "symmetry": "B2u (∥ b)", "relative_intensity": 100, "raman_active": false, "kinetic_energy": "O 71%, Ni 16%"}, {"frequency_cm-1": 296, "symmetry": "Au", "relative_intensity": null, "raman_active": false, "kinetic_energy": "O 94%"}, {"frequency_cm-1": 300, "symmetry": "B1u (∥ c)", "relative_intensity": 35, "raman_active": false, "kinetic_energy": "O 90%"}, {"frequency_cm-1": 330, "symmetry": "B3g", "relative_intensity": null, "raman_active": true, "kinetic_energy": "O 97%"}, {"frequency_cm-1": 335, "symmetry": "Ag", "relative_intensity": null, "raman_active": true, "kinetic_energy": "O 95%"}, {"frequency_cm-1": 336, "symmetry": "B3u (∥ a)", "relative_intensity": 34, "raman_active": false, "kinetic_energy": "O 88%"}, {"frequency_cm-1": 337, "symmetry": "B2u (∥ b)", "relative_intensity": 12, "raman_active": false, "kinetic_energy": "Ni 58%, O 40%"}, {"frequency_cm-1": 338, "symmetry": "B2g", "relative_intensity": null, "raman_active": true, "kinetic_energy": "O 96%"}, {"frequency_cm-1": 349, "symmetry": "Au", "relative_intensity": null, "raman_active": false, "kinetic_energy": "Ni 89%"}, {"frequency_cm-1": 390, "symmetry": "B2u (∥ b)", "relative_intensity": 3, "raman_active": false, "kinetic_energy": "O 70%, Ni 28%"}, {"frequency_cm-1": 390, "symmetry": "B1u (∥ c)", "relative_intensity": 31, "raman_active": false, "kinetic_energy": "O 85%"}, {"frequency_cm-1": 411, "symmetry": "B3g", "relative_intensity": null, "raman_active": true, "kinetic_energy": "O 98%"}, {"frequency_cm-1": 438, "symmetry": "B1u (∥ c)", "relative_intensity": 7, "raman_active": false, "kinetic_energy": "O 97%", "motion": "stretches Ni–O"}, {"frequency_cm-1": 473, "symmetry": "Ag", "relative_intensity": null, "raman_active": true, "kinetic_energy": "O 100%", "motion": "stretches Ni–O"}, {"frequency_cm-1": 519, "symmetry": "B2u (∥ b)", "relative_intensity": 16, "raman_active": false, "kinetic_energy": "O 98%"}, {"frequency_cm-1": 521, "symmetry": "B3g", "relative_intensity": null, "raman_active": true, "kinetic_energy": "O 100%"}, {"frequency_cm-1": 539, "symmetry": "B1g", "relative_intensity": null, "raman_active": true, "kinetic_energy": "O 100%", "motion": "stretches Ni–O"}, {"frequency_cm-1": 639, "symmetry": "B3u (∥ a)", "relative_intensity": 16, "raman_active": false, "kinetic_energy": "O 84%, Ni 16%", "motion": "stretches Ni–O"}, {"frequency_cm-1": 664, "symmetry": "B1u (∥ c)", "relative_intensity": 15, "raman_active": false, "kinetic_energy": "O 87%", "motion": "stretches Ni–O"}, {"frequency_cm-1": 711, "symmetry": "B3g", "relative_intensity": null, "raman_active": true, "kinetic_energy": "O 100%", "motion": "stretches Ni–O"}]}, "structure": {"cell": {"a": 5.366, "b": 12.156, "c": 5.627}, "sites": [["Nd", "8f", 0, 0.1364, 0.4831], ["Ni", "4a", 0, 0, 0], ["O", "8e", 0.25, 0.4821, 0.25], ["O", "8f", 0, 0.1786, 0.0654]], "relaxed_in": "r²SCAN+U (U = 2.4 eV on Ni)", "starting_structure": "a measured one from the Crystallography Open Database"}, "ground_state": {"method": "r²SCAN+U", "program": "our DFT code", "energy_above_hull_meV_per_atom": 28, "magnetic_order_without_4f_moments": "antiferromagnetic"}, "notes_on_the_results": {"notes": ["The field's k-mesh was a little too coarse. So HSE06's response is corrected by half of the change that PBEsol+U shows from that mesh to a converged one, since HSE06's electronic permittivity changed by about that share in our tests. Uncorrected, the mean electronic permittivity is 4.53. In our tests HSE06's electronic permittivity was 5% below the measured one in MnO, and 7 to 25% below PBEsol+U's in four oxides.", "The Born charges, as means over directions and each element's atoms, are 4.02 for Nd, 1.79 for Ni and −2.46 for O. A line's dipole needn't follow from the mean Born charges, since their principal values run from −3.31 to −2.15 for O."]}, "run_times": {"this_property": ["Our DFT code, r²SCAN+U finite-difference Γ-point phonons with their ground state (14 atoms, 48 k-points, spin-polarised): 8.7 min on 16 vCPUs (AMD EPYC).", "Our DFT code, r²SCAN+U single point with Berry-phase polarisation, 6 runs (14 atoms, 100 k-points, spin-polarised): 29 to 57 s each on 4 vCPUs (AMD EPYC), summing to 4.7 min.", "Our DFT code, r²SCAN+U single point with Berry-phase polarisation, 8 runs (14 atoms, 100 k-points, spin-polarised): 17 to 23 s each on 16 vCPUs (AMD EPYC), summing to 2.8 min.", "Our DFT code, HSE06 single point (14 atoms, 3×3×3 k-mesh, spin-polarised): 90 s on 16 vCPUs (AMD EPYC).", "Our DFT code, HSE06 DFPT permittivity and Born charges with their ground state (14 atoms, 3×3×3 k-mesh, spin-polarised): 16 min on 16 vCPUs (AMD EPYC).", "Our DFT code, PBEsol+U single point (14 atoms, 48 k-points, spin-polarised): 17 s on 4 vCPUs (AMD EPYC).", "Our DFT code, PBEsol+U single point (14 atoms, 200 k-points, spin-polarised): 18 s on 16 vCPUs (AMD EPYC).", "Our DFT code, PBEsol+U single point with band energies, 2 runs (14 atoms, 200 k-points, spin-polarised): 17 s (bands at 35 k-points) and 20 s (bands at 88 k-points) on 16 vCPUs (AMD EPYC).", "Our DFT code, PBEsol+U DFPT permittivity and Born charges with their ground state, 2 runs (14 atoms, spin-polarised): 53 s (3×3×3 k-mesh) and 2.2 min (48 k-points, 192-point k-mesh for the field's response in a reduced basis) on 16 vCPUs (AMD EPYC).", "Together these used 9.1 vCPU-hours."]}}